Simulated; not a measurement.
{"formula": "Mg2Pd5Sb", "space_group": "Pbam", "property": "relaxed structure and formation energy", "method": {"name": "r²SCAN", "program": "dft", "known_error": "On alloys and other crystals with few anions or none in our tests, it missed measured formation enthalpies by 0.05 eV per atom and volumes by 1.5% on average. Its competing phases and elements may have used any of our builds. Put on one zero, their energies agreed within 0.13 meV per atom in nine of ten, but about one magnetic run in fifty ended in another state."}, "notes": ["A learned potential took the relaxation's first steps, and DFT finished it. No distortion of lower symmetry was looked for, except any that an order of spins or orbitals brings, so the crystal may be unstable against one.", "The values with spin–orbit coupling rest on a further run, with no atom moved. All the others leave it out.", "The hull is built from a list of measured and predicted phases of these elements, in the same method. Most of those were relaxed by a learned potential and then loosely by DFT, which in a few left the potential's cell as it was.", "In our tests the cohesive energies of 22 transition metals missed by 0.4 eV per atom on average, and a compound carries its elements' errors in proportion.", "The states at the Fermi level are averaged over about 0.1 eV.", "A label such as Pd1 counts that element's sites, in the structure's order.", "The formation energy is relative to hcp Mg, fcc Pd (ferromagnetic in r²SCAN, unlike the real metal; the moments lower that metal by about 10 meV per Pd atom) and rhombohedral Sb.", "Our list of phases has no other structure of this formula, so none was compared."], "values": {"formation_energy_eV_per_atom": -0.639, "energy_above_hull_meV_per_atom": 0, "cohesive_energy_eV_per_atom": 3.95, "band_gap_eV": 0.0, "states_at_fermi_level_per_eV_per_atom": 0.39, "unenhanced_sommerfeld_coefficient_mJ_per_K2_per_mol_of_atoms": 0.91, "density_g_per_cm3": 9.15, "volume_Å3_per_atom": 15.94, "magnetic_order": "none", "formation_energy_with_spin_orbit_eV_per_atom": -0.633, "band_gap_with_spin_orbit_eV": 0.0, "states_at_fermi_level_with_spin_orbit_per_eV_per_atom": 0.39, "dimensions_of_bonding": 3, "is_polar": false, "nearest_neighbours_Å": {"Pd–Sb": 2.67, "Mg–Pd": 2.68}, "neighbours": {"Mg": "10 Pd at 2.68 to 2.92 Å and 2 Sb at 3.18 Å", "Pd1": "2 Sb at 2.78 Å, 4 Mg at 2.80 Å and 6 Pd (2 at 2.82 and 4 at 2.95 Å)", "Pd2": "2 Sb at 2.67 Å, 4 Mg (2 at 2.68, 1 at 2.86 and 1 at 2.92 Å) and 6 Pd (2 at 2.93, 2 at 2.95 and 2 at 2.96 Å)", "Pd3": "1 Sb at 2.69 Å, 4 Mg (2 at 2.77 and 2 at 2.79 Å) and 7 Pd at 2.78 to 2.96 Å", "Sb": "8 Pd (4 at 2.67, 2 at 2.69 and 2 at 2.78 Å) and 4 Mg at 3.18 Å [distorted cuboctahedron]"}, "shortest_distances_of_other_pairs_Å": {"Mg–Mg": 3.62}, "lowest_mixture_of_other_formulas": [{"formula": "Mg2Pd3", "space_group": "C2/m", "share_of_atoms": 0.428, "formation_energy_eV_per_atom": -0.652, "structure_is_by_analogy": true}, {"formula": "Pd8Sb3", "space_group": "R-3c", "share_of_atoms": 0.362, "formation_energy_eV_per_atom": -0.45, "structure_is_from": "the Materials Project"}, {"formula": "Mg3Pd4Sb", "space_group": "R-3m", "share_of_atoms": 0.21, "formation_energy_eV_per_atom": -0.673, "structure_is_from": "Alexandria"}], "energy_above_that_mixture_meV_per_atom": -56}, "structure": {"cell": {"a": 5.555, "b": 10.901, "c": 4.213}, "sites": [["Mg", "4g", 0.1757, 0.1433, 0], ["Pd", "2b", 0, 0, 0.5], ["Pd", "4g", 0.1982, 0.3891, 0], ["Pd", "4h", 0.0694, 0.7442, 0.5], ["Sb", "2d", 0, 0.5, 0.5]], "relaxed_in": "r²SCAN", "before_relaxation": {"source": "a calculated one from the Alexandria database", "space_group": "Pbam", "cell": {"a": 5.609, "b": 10.995, "c": 4.249}, "sites": [["Mg", "4g", 0.1705, 0.1441, 0], ["Pd", "2b", 0, 0, 0.5], ["Pd", "4g", 0.1941, 0.3901, 0], ["Pd", "4h", 0.0759, 0.7435, 0.5], ["Sb", "2d", 0, 0.5, 0.5]]}}, "notes_on_the_results": {"notes": ["The relaxed crystal is itself among the listed phases, one from Alexandria.", "No lower state came from starting with parallel spins."]}, "run_times": {"relaxation_and_ground_state": ["The learned potential PET-MAD, first guess at the structure, which DFT may not use (16 atoms): 12 s on 4 vCPUs (Intel Xeon).", "r²SCAN single point, 5 runs (16 atoms): from 18 s (140 k-points, light settings) to 47 s (140 k-points, spin-polarised, light settings) on 4 vCPUs (Intel Xeon), summing to 3.0 min.", "r²SCAN relaxation (16 atoms, 168 k-points, 5 steps): 18 s on 16 vCPUs (AMD EPYC).", "r²SCAN single point with band energies (16 atoms, 180 k-points, bands at 170 k-points): 12 s on 16 vCPUs (AMD EPYC).", "r²SCAN single point with density of states (16 atoms, 108 k-points, 864-point k-mesh for the density of states): 50 s on 4 vCPUs (Intel Xeon Platinum 8488C).", "r²SCAN+SOC single point with density of states (16 atoms, 108 k-points, 864-point k-mesh for the density of states): 5 s on one H100 GPU.", "Together these used 24 vCPU-minutes and 5 s of an H100."]}}